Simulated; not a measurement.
{"formula": "SrYAgSe3", "space_group": "Pnma", "property": "spin–orbit splittings at the band edges", "method": {"name": "r²SCAN with spin–orbit coupling", "program": "dft", "known_error": "In our tests on 11 semiconductors with no atom heavier than tellurium, r²SCAN's split-off energies were typically 5% under the measured ones (in Carrier and Wei, arXiv:cond-mat/0403409), while its gaps are usually too narrow, and its spin splittings have had only one test against measurement (Sakano et al., arXiv:1205.3005)."}, "notes": ["The bands, and so the gap, were made self-consistent with spin–orbit coupling, with no atom moved.", "The crystal has an inversion, which with time reversal keeps every level twofold, so no band's spins are split.", "The remaining notes are on the crystal's structure and ground state.", "r²SCAN+rVV10 puts Cu's and Ag's filled d levels too high, so such a compound's gap is typically 0.6 to 1.1 eV too narrow, and can close."], "caution": "The crystal's structure or ground state is in some doubt; see the notes after the results.", "structure": {"cell": {"a": 10.635, "b": 4.162, "c": 13.716}, "sites": [["Ag", "4c", 0.2454, 0.25, 0.2223], ["Sr", "4c", 0.2574, 0.25, 0.5048], ["Y", "4c", 0.006, 0.25, 0.7482], ["Se", "4c", 0.0489, 0.25, 0.1097], ["Se", "4c", 0.2552, 0.25, 0.8393], ["Se", "4c", 0.4391, 0.25, 0.1074]], "relaxed_in": "r²SCAN+rVV10", "starting_structure": "a calculated one from the Open Quantum Materials Database"}, "values": {"r²SCAN_gap_without_the_coupling_eV": 1.75, "r²SCAN_gap_with_the_coupling_eV": 1.66, "valence_top_at": "Γ", "conduction_bottom_at": "Γ", "valence_spin_splitting_meV": 0, "valence_spin_splitting_coefficient_α_eV_Å": 0, "conduction_spin_splitting_meV": 0, "conduction_spin_splitting_coefficient_α_eV_Å": 0}, "ground_state": {"method": "r²SCAN+rVV10", "program": "dft", "energy_above_hull_meV_per_atom": 9, "magnetic_order": "none"}, "notes_on_the_results": {"notes": ["Without the coupling, neither edge is a threefold level that lies clear of the other bands, so no split-off energy is given.", "The remaining notes are on the crystal's structure and ground state.", "The crystal lies 9 meV per atom above another structure of this formula, one from Alexandria in space group P2_1/m."]}, "run_times": {"this_property": ["r²SCAN single point (24 atoms, 20 k-points): 33 s on 4 vCPUs (Intel Xeon).", "r²SCAN single point (24 atoms, 72 k-points): 26 s on 16 vCPUs (Intel Xeon).", "r²SCAN single point with band energies (24 atoms, 20 k-points, bands at 45 k-points): 25 s on 16 vCPUs (Intel Xeon).", "r²SCAN single point with band energies (24 atoms, 20 k-points, bands at 4 k-points): 30 s on 4 vCPUs (Intel Xeon).", "r²SCAN+SOC single point with band energies (24 atoms, 20 k-points, with a search for the band edges over many further k-points): 65 s on 16 vCPUs (Intel Xeon).", "Together these used 35 vCPU-minutes."]}}